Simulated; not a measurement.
{"formula": "NH4MgPO4·6H2O", "space_group": "Pmn2_1", "property": "point defect", "of": {"defect": "O vacancy", "site_is_one_of": [["O", "2a", 0, 0.4469, 0.2819], ["O", "2a", 0, 0.5198, 0.8714], ["O", "2a", 0, 0.7314, 0.6752], ["O", "2a", 0, 0.8163, 0.4412], ["O", "4b", 0.1839, 0.3755, 0.6918], ["O", "4b", 0.2062, 0.0304, 0.2411], ["O", "4b", 0.2224, 0.235, 0.4718]]}, "method": {"name": "HSE06 supercell at one k-point, with the atoms held where r²SCAN+rVV10 left them after a search in PBEsol, and corrected for its size", "program": "VASP 6.6.1, with our DFT code for the band gap and the permittivities, and pydefect 0.10.1 for the correction", "known_error": "Seven anion vacancies' levels were 0.5 eV from measured ones on average."}, "notes": ["Only the nearest neighbours are listed, so longer bonds may be left out.", "The remaining notes are on the crystal's structure and ground state.", "In a crystal of molecules, the gap in r²SCAN+rVV10 was typically 35 to 45% narrower than by G₀W₀ in our tests."], "caution": "Some of these results are doubtful; see the notes after them.", "structure": {"cell": {"a": 6.902, "b": 6.049, "c": 11.128}, "sites": [["N", "2a", 0, 0.1217, 0.0003], ["H", "2a", 0, 0.1449, 0.0915], ["H", "2a", 0, 0.2709, 0.9529], ["H", "2a", 0, 0.678, 0.3959], ["H", "2a", 0, 0.7769, 0.5278], ["H", "4b", 0.1205, 0.0275, 0.9803], ["H", "4b", 0.1169, 0.5084, 0.2412], ["H", "4b", 0.1808, 0.877, 0.7166], ["H", "4b", 0.1798, 0.6673, 0.9331], ["H", "4b", 0.202, 0.2953, 0.5544], ["H", "4b", 0.2512, 0.1245, 0.7298], ["Mg", "2a", 0, 0.1289, 0.3613], ["P", "2a", 0, 0.499, 0.733], ["O", "2a", 0, 0.4469, 0.2819], ["O", "2a", 0, 0.5198, 0.8714], ["O", "2a", 0, 0.7314, 0.6752], ["O", "2a", 0, 0.8163, 0.4412], ["O", "4b", 0.1839, 0.3755, 0.6918], ["O", "4b", 0.2062, 0.0304, 0.2411], ["O", "4b", 0.2224, 0.235, 0.4718]], "relaxed_in": "r²SCAN+rVV10", "starting_structure": "a measured one from the Crystallography Open Database"}, "values": {"host_band_gap_eV": 6.72, "stable_charges": [2, 0], "further_charges_may_be_stable": true, "transition_levels": [{"charges": "+2/0", "above_valence_band_eV": 2.53, "below_conduction_band_eV": 4.19}]}, "ground_state": {"method": "r²SCAN+rVV10", "program": "our DFT code", "energy_above_hull_meV_per_atom": 0, "magnetic_order": "none"}, "notes_on_the_results": {"notes": ["Charges from +2 to 0 were calculated, in a supercell of 116 atoms whose images lie 9.2 Å apart. There, at one mean-value k-point, away from Γ, VASP relaxed nine defect structures with PBEsol, and then, with r²SCAN+rVV10, the best at each charge that the defect held. A relaxation stops, often at its first step in the second functional, once it is predicted to gain under 4 meV more in the first or 8 meV in the second, and that gain is counted. One that runs out of steps may have up to 50 meV left. The size correction (after Kumagai and Oba) uses a static permittivity of 5.4 to 6.9 by axis. Of the seven sites that O has, only three were calculated.", "VASP then ran HSE06 on three of the defect's structures and on the perfect cell, with the atoms held. Those are the states that were stable in r²SCAN or might become so, and the hybrid hasn't tested any other charge. The valence-band top is the perfect cell's highest level, moved by r²SCAN's step from its k-point to the true top, and the gap of 6.7 eV is HSE06's by our DFT code.", "As the Fermi level rises through the gap, the defect's charge goes from +2 to 0. (+2/0) lies 2.53 eV above the valence-band top and 4.19 eV below the conduction-band bottom. It takes more than one electron at once (negative U), and there the charge +1 lies 1.38 eV higher. No negative state was found to be stable in the gap.", "Counting from the valence-band top, the study from r²SCAN+rVV10's energies, in the same gap, has (+2/0) at 2.37 eV.", "At a charge of +2, one H atom nearby moves 1.0 Å away from the site, and then has 1 O at 0.97 Å, while 2 other H atoms move 0.5 to 0.7 Å. At a charge of 0, its 2 nearest H (at first 1.00 Å away) move about 0.5 Å inwards.", "It didn't settle on every site, so a lower one may have been missed. No run was made at a negative charge, since the search stops where PBEsol shows no level of the defect's own for more electrons, so such a state isn't ruled out.", "HSE06 often makes so wide a gap too narrow, by a few tenths of an eV or, in the widest, by over 2 eV, so levels may lie further from one edge or both than is given, and one just inside the true gap may be missed."]}, "run_times": {"this_property": ["Our DFT code, r²SCAN single point (58 atoms, 24 k-points): 25 s on 4 vCPUs (AMD EPYC).", "Our DFT code, r²SCAN single point (58 atoms, 90 k-points): 10 s on 16 vCPUs (AMD EPYC).", "Our DFT code, r²SCAN single point with band energies, 3 runs (58 atoms): from 16 s (24 k-points, bands at 58 k-points) to 25 s (75 k-points, bands at 4 k-points) on 16 vCPUs, summing to 64 s.", "Our DFT code, HSE06 single point with band energies (58 atoms, 18 k-points, bands at 1 k-point): 94 s on 16 vCPUs (AMD EPYC).", "Our DFT code, r²SCAN DFPT Γ-point phonons, permittivity and Born charges with their ground state (58 atoms, 24 k-points, further k-points of its own for the field's response): 4.7 min on 16 vCPUs (Intel Xeon).", "pydefect, finite-size charge corrections, 9 runs: 2 to 3 s each on 4 vCPUs (AMD EPYC), summing to 21 s.", "Its runs, timed or not, include those on the perfect crystal, and the semilocal search for the defect's structures."]}}